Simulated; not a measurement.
{"formula": "Ti3Zn2Sn", "space_group": "Cmmm", "property": "a calculation that gave no result", "of": {"calculation": "magnetocrystalline anisotropy", "settings": {"functional": "r2SCAN", "self-consistent": false}}, "method": {"name": "magnetocrystalline anisotropy, for the crystal as relaxed in r²SCAN", "program": "dft"}, "notes": ["The remaining notes are on the crystal's structure and ground state.", "r²SCAN can give a metal moments that are too large, or that the real one lacks, and can choose the wrong order."], "structure": {"cell": {"a": 4.018, "b": 12.047, "c": 4.154}, "sites": [["Ti", "2a", 0, 0, 0], ["Ti", "4i", 0, 0.3281, 0], ["Zn", "4j", 0, 0.1744, 0.5], ["Sn", "2c", 0.5, 0, 0.5]], "relaxed_in": "r²SCAN", "starting_structure": "a calculated one from the Alexandria database"}, "ground_state": {"method": "r²SCAN", "program": "dft", "energy_above_hull_meV_per_atom": 40, "magnetic_order": "antiferromagnetic"}, "notes_on_the_results": {"notes": ["The anisotropy is not settled, since the spins' response to spin–orbit coupling could not be solved."]}, "run_times": {"this_calculation": ["r²SCAN single point with force-theorem magnetic anisotropy, stopped by an error (12 atoms, 270 k-points, spin-polarised): 63 s on 16 vCPUs (AMD EPYC)."]}}